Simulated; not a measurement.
{"formula": "Ba2HfTiS6", "space_group": "R-3m", "property": "band gap", "method": {"name": "HSE06, without phonons or spin–orbit coupling, but for the values that name the coupling", "program": "dft"}, "notes": ["The change that spin–orbit coupling makes to the gap is from HSE06 made self-consistent with it."], "values": {"band_gap_eV": 0.71, "gap_type": "direct", "valence_top_at": "Γ", "conduction_bottom_at": "Γ", "least_direct_gap_eV": 0.71, "band_gap_with_spin_orbit_eV": 0.71, "least_direct_gap_with_spin_orbit_eV": 0.71}, "structure": {"cell": {"a": 6.917, "c": 34.956}, "sites": [["Ba", "6c", 0, 0, 0.1266], ["Ba", "6c", 0, 0, 0.2915], ["Hf", "6c", 0, 0, 0.4128], ["Ti", "3a", 0, 0, 0], ["Ti", "3b", 0, 0, 0.5], ["S", "18h", 0.1625, 0.8375, 0.0399], ["S", "18h", 0.1643, 0.8357, 0.4585]], "relaxed_in": "r²SCAN", "starting_structure": "a calculated one from the Alexandria database"}, "ground_state": {"method": "r²SCAN", "program": "dft", "energy_above_hull_meV_per_atom": 36, "band_gap_eV": 0.21, "band_gap_with_spin_orbit_eV": 0.21, "magnetic_order": "none"}, "notes_on_the_results": {"notes": ["The coupling changes the ground state's gap, and its direct gaps on average, by so little that the bands are taken not to be inverted by it."], "on_the_method": {"known_error": "In our tests on 27 semiconductors to which it gave under 1 eV, HSE06 missed the measured gap by 0.2 eV on average."}}, "run_times": {"this_property": ["HSE06 single point (20 atoms, 32 k-points): 28 s on 16 vCPUs (AMD EPYC).", "HSE06 single point, 3 runs (20 atoms): from 65 s (16 k-points) to 2.5 min (25 k-points) on 16 vCPUs (AMD EPYC), summing to 5.3 min.", "HSE06 single point with band energies, 5 runs (20 atoms): from 25 s (16 k-points, bands at 2 k-points) to 54 s (32 k-points, bands at 3 k-points) on 16 vCPUs (AMD EPYC), summing to 3.5 min.", "HSE06+SOC single point (20 atoms, 25 k-points): 94 s on 32 vCPUs (AMD EPYC).", "HSE06+SOC single point with band energies (20 atoms, 25 k-points, bands at 3 k-points): 6.3 min on 16 vCPUs (AMD EPYC).", "Together these used 5.0 vCPU-hours."]}}